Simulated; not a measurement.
{"formula": "BaMg3GeN4", "space_group": "Cm", "property": "elastic stiffness", "method": {"name": "r²SCAN, from the stresses under strains of about 1% with the atoms relaxed, at 0 K", "program": "dft", "known_error": "In our tests of r²SCAN on semiconductors and insulators without moments, the bulk modulus was typically 6% from the measured one (167 crystals), and the shear modulus 4%, mostly too high (57)."}, "notes": ["The constants are the independent ones, in Voigt's notation, with x along a and y in the plane of a and b.", "The first three moduli are a polycrystal's, as Hill's means of Reuss's and Voigt's bounds, and they give the sound speeds and the Debye temperature. The hydrostatic bulk modulus is a single crystal's, in the limit of zero pressure. The minimum conductivity is Cahill's estimate of what vibrations alone would carry in the same solid fully disordered, at high temperature, and isn't the crystal's.", "An elastically stable crystal can still have unstable vibrations.", "The remaining notes are on the crystal's structure and ground state.", "The gap in r²SCAN is typically 20 to 30% too narrow, by our tests."], "values": {"bulk_modulus_GPa": 113, "shear_modulus_GPa": 74.7, "young_modulus_GPa": 184, "poisson_ratio": 0.23, "elastically_stable": true, "elastic_constants_GPa": {"C11": 195, "C12": 75.6, "C13": 66.9, "C22": 222, "C23": 65.6, "C33": 189, "C44": 76.5, "C55": 83.3, "C66": 84.6, "C15": 2.1, "C25": 0.2, "C35": -7.9, "C46": -6.9}, "density_g_per_cm3": 4.58, "hydrostatic_bulk_modulus_GPa": 113, "bulk_modulus_bounds_GPa": [113, 114], "shear_modulus_bounds_GPa": [74.0, 75.5], "universal_anisotropy_index": 0.11, "bulk_over_shear_modulus": 1.52, "young_moduli_along_x_y_z_GPa": [158, 183, 158], "linear_compressibilities_along_x_y_z_per_TPa": [3.0, 2.49, 3.37], "longitudinal_sound_speed_km_per_s": 6.82, "transverse_sound_speed_km_per_s": 4.04, "mean_sound_speed_km_per_s": 4.47, "debye_temperature_K": 557, "minimum_lattice_thermal_conductivity_W_per_m_K": 1.5}, "structure": {"cell": {"a": 11.927, "b": 3.425, "c": 8.448, "beta": 134.58}, "sites": [["Ba", "2a", 0, 0, 0], ["Mg", "2a", 0.1858, 0, 0.5604], ["Mg", "2a", 0.3807, 0, 0.202], ["Mg", "2a", 0.6517, 0, 0.8329], ["Ge", "2a", 0.8116, 0, 0.4483], ["N", "2a", 0.259, 0, 0.8624], ["N", "2a", 0.4059, 0, 0.6244], ["N", "2a", 0.6205, 0, 0.3739], ["N", "2a", 0.7862, 0, 0.2087]], "relaxed_in": "r²SCAN", "starting_structure": "a calculated one, made by putting other elements into a structure from the Materials Project or the Crystallography Open Database and relaxing it with the learned potential PET-OMat"}, "ground_state": {"method": "r²SCAN", "program": "dft", "energy_above_hull_meV_per_atom": 17, "magnetic_order": "none"}, "run_times": {"this_property": ["r²SCAN relaxation in a fixed cell for the elastic constants, 9 runs (9 atoms, 160 k-points): from 16 s to 1.9 min (both of those: 5 steps) on 4 vCPUs, summing to 6.3 min."]}}